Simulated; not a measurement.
{"material": "amorphous Al₀.₆Hf₀.₄O₁.₇ on GaP", "family": "amorphous insulators on silicon, germanium and other cubic channels", "design": {"channel": "GaP", "host": "Al", "guest": "Hf", "share": 0.4, "nitrogen": 0}, "what": "one cell of amorphous Al₀.₆Hf₀.₄O₁.₇", "formula": "Al24Hf16O68", "method": "Quenched from the melt with the learned potential PET-MAD, which also gave the vibrations, and relaxed with its cell in r²SCAN (our DFT code). The gap with vibrations is from one snapshot, so its difference from the gap at rest is noisy. A gap is at Γ. It passes over one filled level for every 20 anions, and up to as many empty ones that are spread over fewer than ten atoms. The optical permittivity is from r²SCAN in VASP.", "check_against_measurements": {"summary": "This method failed its check, against internal photoemission from one group on 12 channels and photoemission from seven groups on silicon. Between channels, a change in the insulator's conduction edge over the channel's valence edge was 0.68 eV off (root mean square), where 0.5 was allowed and predicting no change gives 0.70. A change of insulator was 0.69 eV off for electrons, against 0.64, and 0.87 for holes, against 0.92. Without silica, both were about twice as far off as predicting no change. Against internal photoemission, the conduction edges of insulators other than silica lay 0.5 eV too low on silicon, on average, and 0.5 eV too high on germanium. Barriers for holes were 0.7 eV too high on average, and Al₂O₃'s and HfO₂'s on silicon 0.9 to 2.3 eV too high. Nine of the alloy channels weren't compared, SiGe among them. The channel's gap, which the barrier for electrons subtracts, is unchecked, as are the density, the permittivity and the bonds.", "properties": {}}, "caveats": ["By our own rule, a cell is partly crystallised if its cations' strongest Bragg peak is over half a perfect crystal's. Glassy ones have 0.15 to 0.4 of it, and some lie between.", "The hybrid's gaps of these glasses can miss those of real films by about 2 eV either way. Silica's is 9.9 eV against a measured 8.9 (Afanas'ev and Stesmans, 2000)."], "quench_ps": 14.7, "partly_crystallised": false, "density_g_cm3": 5.698, "optical_permittivity_zz": 3.245, "gap_ev": {"r2scan": 4.685, "hse06": 5.768, "dielectric_dependent_pbe0": 7.088, "dielectric_dependent_pbe0_with_vibrations": 6.924}, "cations": {"Al": {"anions_around": 4.375, "median_bond_angstrom": 1.788}, "Hf": {"anions_around": 6.438, "median_bond_angstrom": 2.119}}, "largest_force_left_ev_angstrom": 0.022, "structure_from_learned_potential": {"lattice_angstrom": [[11.022, 0.0, 0.0], [0.0, 11.022, 0.0], [0.0, 0.0, 11.022]], "sites_fractional": [["Hf", 0.5353, 0.8855, 0.5279], ["O", 0.7595, 0.5941, 0.4411], ["O", 0.01, 0.3561, 0.756], ["Hf", 0.9408, 0.6271, 0.4694], ["Al", 0.2033, 0.206, 0.6892], ["Hf", 0.3971, 0.5771, 0.9457], ["O", 0.8166, 0.5186, 0.8099], ["Al", 0.0658, 0.4712, 0.2785], ["Al", 0.3741, 0.6693, 0.5614], ["O", 0.5688, 0.8494, 0.3625], ["Al", 0.7793, 0.3956, 0.55], ["O", 0.3501, 0.6395, 0.3986], ["O", 0.151, 0.8486, 0.6854], ["Al", 0.5503, 0.923, 0.2285], ["Al", 0.779, 0.0852, 0.5987], ["Al", 0.7229, 0.0881, 0.0906], ["Hf", 0.2847, 0.6523, 0.2278], ["O", 0.9451, 0.6082, 0.9952], ["Al", 0.2634, 0.048, 0.8561], ["O", 0.0164, 0.0351, 0.3232], ["O", 0.2246, 0.6213, 0.6011], ["O", 0.5859, 0.1229, 0.0044], ["O", 0.2827, 0.0601, 0.696], ["Hf", 0.0352, 0.4737, 0.8972], ["O", 0.9432, 0.7307, 0.6182], ["O", 0.6702, 0.9575, 0.6216], ["Al", 0.0289, 0.0832, 0.4872], ["O", 0.0196, 0.2366, 0.4279], ["O", 0.9088, 0.3536, 0.9734], ["O", 0.5389, 0.3319, 0.1397], ["O", 0.4236, 0.403, 0.3928], ["O", 0.1971, 0.3384, 0.5964], ["O", 0.9299, 0.8816, 0.807], ["O", 0.1121, 0.0605, 0.109], ["Hf", 0.0938, 0.1866, 0.2449], ["O", 0.9177, 0.5519, 0.2784], ["O", 0.5512, 0.5683, 0.815], ["O", 0.7764, 0.0924, 0.7652], ["O", 0.0592, 0.6263, 0.7979], ["Al", 0.1885, 0.6976, 0.7348], ["O", 0.3613, 0.0128, 0.9769], ["O", 0.0649, 0.1574, 0.6326], ["O", 0.3159, 0.674, 0.8285], ["Hf", 0.6613, 0.2066, 0.3206], ["Al", 0.0856, 0.8899, 0.346], ["O", 0.7634, 0.7713, 0.9358], ["O", 0.993, 0.1376, 0.8858], ["Hf", 0.2388, 0.9104, 0.0915], ["O", 0.8312, 0.259, 0.6251], ["Al", 0.7532, 0.5788, 0.2769], ["O", 0.5659, 0.6113, 0.0396], ["O", 0.1431, 0.9563, 0.4849], ["Al", 0.6698, 0.4581, 0.8065], ["O", 0.7271, 0.7445, 0.7177], ["O", 0.1648, 0.9376, 0.9118], ["Hf", 0.8797, 0.6862, 0.8173], ["O", 0.3928, 0.0011, 0.4847], ["O", 0.7718, 0.7101, 0.1772], ["O", 0.9159, 0.9942, 0.5687], ["O", 0.3964, 0.9726, 0.2136], ["O", 0.0443, 0.8394, 0.0859], ["O", 0.928, 0.4499, 0.5417], ["Al", 0.5635, 0.4945, 0.1525], ["O", 0.3243, 0.7382, 0.0702], ["O", 0.6588, 0.0388, 0.2256], ["O", 0.1216, 0.5925, 0.18], ["O", 0.239, 0.2117, 0.848], ["O", 0.6654, 0.4799, 0.6369], ["Al", 0.5134, 0.9787, 0.9772], ["Al", 0.6171, 0.639, 0.6857], ["Al", 0.8538, 0.3586, 0.1231], ["Hf", 0.5566, 0.5095, 0.4577], ["O", 0.5739, 0.8661, 0.0808], ["O", 0.5561, 0.9208, 0.8414], ["Al", 0.2802, 0.3203, 0.9571], ["Hf", 0.261, 0.4683, 0.4858], ["O", 0.9828, 0.769, 0.3467], ["Al", 0.2641, 0.936, 0.5919], ["O", 0.8087, 0.9999, 0.9964], ["Al", 0.9949, 0.8791, 0.6551], ["O", 0.2573, 0.2654, 0.1016], ["O", 0.5463, 0.6915, 0.5541], ["O", 0.4197, 0.5124, 0.5855], ["Al", 0.5566, 0.2814, 0.9841], ["Hf", 0.8715, 0.2454, 0.8209], ["O", 0.7356, 0.4617, 0.1593], ["Al", 0.6685, 0.7351, 0.0553], ["O", 0.6789, 0.365, 0.4262], ["O", 0.6761, 0.3203, 0.8819], ["O", 0.3759, 0.8211, 0.6101], ["O", 0.432, 0.3691, 0.9284], ["O", 0.4827, 0.1825, 0.319], ["O", 0.7186, 0.1212, 0.456], ["O", 0.0999, 0.5438, 0.4225], ["Hf", 0.9612, 0.6965, 0.1544], ["O", 0.2101, 0.396, 0.3078], ["O", 0.5863, 0.5731, 0.2891], ["O", 0.2126, 0.4637, 0.9372], ["Al", 0.015, 0.313, 0.5818], ["Hf", 0.9926, 0.9821, 0.9677], ["Al", 0.3748, 0.0658, 0.3429], ["O", 0.7809, 0.2195, 0.1622], ["O", 0.9983, 0.3442, 0.1979], ["O", 0.2554, 0.1649, 0.3202], ["Hf", 0.7259, 0.9174, 0.8041], ["O", 0.2094, 0.8307, 0.2619], ["O", 0.3861, 0.5093, 0.1486], ["Hf", 0.3643, 0.3169, 0.2398]]}, "structure_after_r2scan": {"lattice_angstrom": [[10.95, 0.137, -0.063], [0.137, 10.994, -0.079], [-0.063, -0.079, 11.118]], "sites_fractional": [["Hf", 0.5351, 0.8844, 0.5279], ["O", 0.7577, 0.5963, 0.4368], ["O", 0.0131, 0.3543, 0.7555], ["Hf", 0.938, 0.6267, 0.4679], ["Al", 0.2049, 0.2058, 0.6911], ["Hf", 0.3951, 0.5805, 0.9451], ["O", 0.8196, 0.5163, 0.8115], ["Al", 0.067, 0.4715, 0.2779], ["Al", 0.3711, 0.6688, 0.5595], ["O", 0.5732, 0.8543, 0.3637], ["Al", 0.7801, 0.393, 0.5507], ["O", 0.3469, 0.6389, 0.3982], ["O", 0.1466, 0.8477, 0.6835], ["Al", 0.5547, 0.9231, 0.2283], ["Al", 0.7768, 0.0859, 0.5999], ["Al", 0.7238, 0.0892, 0.0896], ["Hf", 0.2859, 0.6525, 0.2269], ["O", 0.9458, 0.6096, 0.9962], ["Al", 0.2593, 0.0492, 0.861], ["O", 0.0111, 0.0335, 0.3264], ["O", 0.2229, 0.6205, 0.5994], ["O", 0.5855, 0.1251, 0.0047], ["O", 0.2804, 0.0561, 0.7021], ["Hf", 0.0342, 0.4743, 0.8962], ["O", 0.9377, 0.7293, 0.6175], ["O", 0.6689, 0.96, 0.6217], ["Al", 0.0273, 0.0816, 0.4901], ["O", 0.0195, 0.2354, 0.4307], ["O", 0.9137, 0.3515, 0.9738], ["O", 0.5426, 0.3308, 0.1409], ["O", 0.4266, 0.4034, 0.3892], ["O", 0.2006, 0.3357, 0.5953], ["O", 0.9264, 0.8794, 0.8073], ["O", 0.1078, 0.061, 0.1127], ["Hf", 0.0872, 0.1838, 0.253], ["O", 0.9176, 0.554, 0.2769], ["O", 0.5514, 0.5697, 0.8139], ["O", 0.7755, 0.0953, 0.7645], ["O", 0.0574, 0.6252, 0.7973], ["Al", 0.1843, 0.696, 0.7332], ["O", 0.3583, 0.0162, 0.9829], ["O", 0.0665, 0.1582, 0.6325], ["O", 0.3124, 0.6755, 0.8272], ["Hf", 0.6639, 0.2046, 0.3204], ["Al", 0.0853, 0.8886, 0.3474], ["O", 0.7605, 0.7735, 0.9358], ["O", 0.9989, 0.1323, 0.8822], ["Hf", 0.2406, 0.9116, 0.094], ["O", 0.8313, 0.2579, 0.6257], ["Al", 0.7518, 0.5812, 0.2741], ["O", 0.565, 0.6117, 0.0392], ["O", 0.1462, 0.9573, 0.4832], ["Al", 0.6718, 0.4581, 0.8065], ["O", 0.721, 0.7448, 0.7188], ["O", 0.1662, 0.9346, 0.9147], ["Hf", 0.8756, 0.6864, 0.8174], ["O", 0.3935, 0.0039, 0.4892], ["O", 0.7692, 0.7123, 0.1764], ["O", 0.9164, 0.9945, 0.571], ["O", 0.3976, 0.9701, 0.2173], ["O", 0.0416, 0.8392, 0.0871], ["O", 0.9267, 0.4501, 0.5439], ["Al", 0.562, 0.4947, 0.1507], ["O", 0.3234, 0.7371, 0.0698], ["O", 0.6635, 0.0373, 0.2223], ["O", 0.1223, 0.592, 0.1833], ["O", 0.2416, 0.2148, 0.848], ["O", 0.6674, 0.4799, 0.637], ["Al", 0.5116, 0.9824, 0.9787], ["Al", 0.6133, 0.6378, 0.6849], ["Al", 0.8545, 0.3571, 0.1211], ["Hf", 0.5581, 0.5116, 0.4532], ["O", 0.5721, 0.8676, 0.0794], ["O", 0.5522, 0.9282, 0.8411], ["Al", 0.2857, 0.3241, 0.9553], ["Hf", 0.2627, 0.4644, 0.4846], ["O", 0.9842, 0.7684, 0.3483], ["Al", 0.261, 0.9352, 0.5956], ["O", 0.8075, 0.0023, 0.9908], ["Al", 0.9888, 0.8761, 0.6567], ["O", 0.2705, 0.2642, 0.0951], ["O", 0.5458, 0.6905, 0.5513], ["O", 0.422, 0.5124, 0.5825], ["Al", 0.5602, 0.284, 0.9843], ["Hf", 0.8766, 0.2438, 0.8197], ["O", 0.7361, 0.4632, 0.1565], ["Al", 0.667, 0.7348, 0.0525], ["O", 0.6824, 0.3649, 0.424], ["O", 0.6795, 0.3216, 0.8836], ["O", 0.3747, 0.8204, 0.6082], ["O", 0.4359, 0.3739, 0.9274], ["O", 0.485, 0.1782, 0.321], ["O", 0.721, 0.1212, 0.4558], ["O", 0.0976, 0.5381, 0.4242], ["Hf", 0.9602, 0.698, 0.1552], ["O", 0.2111, 0.3925, 0.3066], ["O", 0.5841, 0.5746, 0.2865], ["O", 0.2128, 0.4669, 0.9378], ["Al", 0.0179, 0.3145, 0.5834], ["Hf", 0.9925, 0.9798, 0.9686], ["Al", 0.3761, 0.0641, 0.3468], ["O", 0.785, 0.2184, 0.1618], ["O", 0.9977, 0.3438, 0.2003], ["O", 0.255, 0.1625, 0.3163], ["Hf", 0.7223, 0.9221, 0.8041], ["O", 0.2095, 0.8319, 0.2611], ["O", 0.3865, 0.5095, 0.1472], ["Hf", 0.3664, 0.3124, 0.2378]]}, "run_times": ["r²SCAN and HSE06 on the channel's crystal in our DFT code (8 atoms): 15 s on 16 vCPUs (AMD EPYC).", "melt, quench and vibrations of the glass with PET-MAD, 6 runs (108 atoms): 1,012 to 2,528 s each on 4 vCPUs (AMD EPYC, Intel Xeon).", "r²SCAN relaxation of the glass in our DFT code, 6 runs (108 atoms): 90 to 277 s each on 16 vCPUs (AMD EPYC, Intel Xeon).", "levels of the glass in our DFT code, once with HSE06 and twice with dielectric-dependent PBE0, 6 runs (108 atoms): 257 to 540 s each on 16 vCPUs (AMD EPYC, Intel Xeon).", "melt and quench of the insulator on the channel with PET-MAD, 10 runs (235 atoms): 700 to 1,082 s each on 16 vCPUs (AMD EPYC, Intel Xeon).", "r²SCAN relaxation of the stack in our DFT code, 10 runs (235 atoms): 134 to 686 s each on 16 vCPUs (AMD EPYC, Intel Xeon)."]}